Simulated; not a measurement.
{"formula": "Fe2Mo3O8", "space_group": "P6_3mc", "property": "relaxed structure and ground state", "method": {"name": "optB88-vdW", "program": "VASP 6.6.1", "in_general": "The crystal is relaxed with density functional theory in VASP, a plane-wave PAW code, using optB88-vdW, a nonlocal van der Waals functional, with spin. DFT starts from a learned potential's guess (PET-MAD or PET-OMat) where that lies near the starting structure, and from the starting structure too where the guess goes far. A few collinear magnetic orders are tried wherever a moment survives, and the relaxation keeps the starting symmetry unless such an order lowers it. All this is at 0 K, for perfectly ordered crystals, without zero-point energy, spin–orbit coupling or a Hubbard U. VASP gives the energies, forces and stresses, and our own optimiser moves the atoms and the cell, with the stress corrected for the finite cutoff.", "caveats": ["This functional's exchange is a GGA's, which makes a magnetic insulator's gap far too narrow, or closes it. In our test rev-vdW-DF2 gave NiCl₂ 1.0 eV, where HSE06 gave 4.2.", "The ground state's runs didn't search the filling of the open d or f shell, so a state of lower energy, perhaps with a gap, may have been missed."]}, "notes": ["This functional's exchange is a GGA's, which makes a magnetic insulator's gap far too narrow, or closes it. In our test rev-vdW-DF2 gave NiCl₂ 1.0 eV, where HSE06 gave 4.2."], "structure": {"cell": {"a": 5.811, "c": 9.871}, "sites": [["Fe", "2b", "1/3", "2/3", 0], ["Fe", "2b", "1/3", "2/3", 0.4265], ["Mo", "6c", 0.1453, 0.8547, 0.6964], ["O", "2a", 0, 0, 0.0532], ["O", "2b", "1/3", "2/3", 0.8009], ["O", "6c", 0.1692, 0.8308, 0.3158], ["O", "6c", 0.4896, 0.5104, 0.5772]], "relaxed_in": "optB88-vdW", "starting_structure": "a measured one from the Crystallography Open Database", "before_relaxation": {"space_group": "P6_3mc", "cell": {"a": 5.781, "c": 10.06}, "sites": [["Fe", "2b", "1/3", "2/3", 0], ["Fe", "2b", "1/3", "2/3", 0.4384], ["Mo", "6c", 0.146, 0.854, 0.7004], ["O", "2a", 0, 0, 0.0581], ["O", "2b", "1/3", "2/3", 0.8018], ["O", "6c", 0.1665, 0.8335, 0.3152], ["O", "6c", 0.4872, 0.5128, 0.5859]]}}, "values": {"volume_Å3_per_atom": 11.1, "density_g_per_cm3": 6.07, "formation_energy_eV_per_atom": -1.881, "band_gap_eV": 0.0, "magnetic_order": "antiferromagnetic", "net_spin_moment_μB_per_formula_unit": 0.0, "largest_atomic_spin_moment_μB": 3.3}, "measured": ["Measured at an unlisted temperature: a = 5.781 Å and c = 10.060 Å (Kanazawa and Sasaki, Acta Crystallographica C, 1986; COD 9007714). The relaxed volume is 0.9% smaller. In the measured cell, the relaxed fractional coordinates put every atom within 0.08 Å of its measured place."], "notes_on_the_results": {"notes": ["Relaxed Fe₂Mo₃O₈: space group P6_3mc, 26 atoms in the primitive cell, 11.10 Å³ per atom, 6.07 g/cm³", "Neighbours: Fe1 has 4 O (3 at 1.94 and 1 at 1.97 Å) [FeO₄ tetrahedron, angles 106 to 113°]. Fe2 has 6 O (3 at 1.98 and 3 at 2.17 Å) [FeO₆ octahedron, angles 78 to 94°]. Mo has 6 O at 1.98 to 2.15 Å and 2 Mo at 2.53 Å [MoO₆ octahedron, angles 79 to 101°]. O1 has 3 Mo at 2.03 Å. O2 has 1 Fe at 1.97 Å and 3 Mo at 2.15 Å. O3 has 1 Fe at 1.98 Å and 2 Mo at 1.98 Å. O4 has 2 Fe at 1.94 and 2.17 Å and 2 Mo at 2.11 Å. The shortest Fe–Mo distance is 3.27 Å and Fe–Fe 3.43 Å.", "DFT ends in this structure both from the starting structure and from a learned potential's guess.", "Formation energy: −1.881 eV per atom, from ferromagnetic bcc Fe (space group Im-3m), bcc Mo (space group Im-3m) and O₂ molecules.", "Magnetism: antiferromagnetic, with no net moment. Spins are opposed in all of the Fe1–Fe2 pairs at 3.43 Å and in none at 4.21 Å. The spins form alternating (100) layers, 1.7 to 3.4 Å apart. The moments within atomic spheres, whose radii are about 0.4 of each atom's shortest bond and so grow with it, are Fe1 ±3.23, Fe2 ±3.30, Mo ±0.06, O2 ±0.06, O3 ±0.04, O4 ±0.05 μB.", "This is the lowest state found from 25 collinear starts. On one structure close to the final one, rougher runs with fewer k-points give the states these energies in meV per Fe, by the share of Fe1–Fe2 pairs that are opposed: this order (all at 3.43 Å and none at 4.21 Å), −22; all at 3.43 Å and all at 4.21 Å, −13.4; parallel, 0; 2/3 at 3.43 Å and all at 4.21 Å, +1.4. With each relaxed and with the full k-points, this state lies 52 meV per Fe below parallel spins. The list leaves out further states, from +14.6 up.", "The Fe ions lie on a symmetry axis with their d level partly filled. Uniform strains that split it led to no clearly lower state, but no run started from a Jahn–Teller distortion that alternates from ion to ion. So optB88-vdW could have missed a gap that needs such a distortion, or an order of the orbitals or charges.", "Band gap (optB88-vdW): none, or under 0.05 eV, as the valence and conduction bands touch or nearly do. The density of states at the Fermi level, averaged over about 0.1 eV, is 0.86 per eV per atom."]}, "run_times": {"this_calculation": ["VASP, optB88-vdW single point, 40 runs: from 1.7 min (26 atoms, 48 k-points, spin-polarised, light settings) to 47 min (52 atoms, 54 k-points, spin-polarised, light settings) on 32 vCPUs, summing to 6.7 h.", "The learned potential PET-OMat, finite-difference Hessian to precondition DFT's relaxation, 12 runs: from 10 s (26 atoms) to 22 s (52 atoms) on 4 vCPUs (AMD EPYC), summing to 2.7 min.", "VASP, optB88-vdW relaxation, 12 runs (spin-polarised): from 9.4 min (26 atoms, 75 k-points, 3 steps) to 94 min (52 atoms, 45 k-points, 3 steps) on 32 vCPUs, summing to 9.2 h.", "VASP, optB88-vdW single point with band energies (26 atoms, 196 k-points, bands at 78 k-points, spin-polarised): 37 min on 32 vCPUs (AMD EPYC).", "Together these used 529 vCPU-hours."]}}